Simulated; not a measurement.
{"formula": "Fe4Co", "space_group": "C2/m", "property": "relaxed structure and formation energy", "method": {"name": "r²SCAN", "program": "dft", "known_error": "On magnetic metals in our tests, it missed measured formation enthalpies by 0.08 eV per atom and volumes by 2% on average. Its competing phases and elements may have used one too. Put on one zero, their energies agreed within 0.13 meV per atom in nine of ten, but about one magnetic run in fifty ended in another state."}, "notes": ["A learned potential took the relaxation's first steps, and DFT finished it. No distortion of lower symmetry was looked for, except any that an order of spins or orbitals brings, so the crystal may be unstable against one.", "The hull is built from a list of measured and predicted phases of these elements, in the same method. Most of those were relaxed by a learned potential and then loosely by DFT, which in a few left the potential's cell as it was.", "In our tests the cohesive energies of 22 transition metals missed by 0.4 eV per atom on average, and a compound carries its elements' errors in proportion.", "The states at the Fermi level are averaged over about 0.1 eV.", "A label such as Fe1 counts that element's sites, in the structure's order.", "The formation energy is relative to ferromagnetic bcc Fe and ferromagnetic fcc Co (lower in r²SCAN than its usual form).", "r²SCAN puts the magnetic metals Cr, Fe and Co too low in energy beside many of their compounds, so one that has been made can seem unstable, most of all where that element is among its competing phases. In our tests, the formation energies of CoSb, Co₂P, Zr₂Co, HfCo₂, FeGe, FeSi and Cr₃Si lay about 0.1 to 0.2 eV per atom above measured ones, but those of Pt's alloys with Cr or Fe (CrPt₃, FePt, FePt₃ and Fe₃Pt) lay about as far below.", "r²SCAN can give a metal moments that are too large, or that the real one lacks, and can choose the wrong order."], "structure": {"cell": {"a": 11.688, "b": 4.023, "c": 2.474, "beta": 97.94}, "sites": [["Fe", "4i", 0.1997, 0, 0.8061], ["Fe", "4i", 0.401, 0, 0.6117], ["Co", "2a", 0, 0, 0]], "relaxed_in": "r²SCAN", "before_relaxation": {"source": "a calculated one from the Alexandria database", "space_group": "C2/m", "cell": {"a": 11.721, "b": 4.021, "c": 2.482, "beta": 97.97}, "sites": [["Fe", "4i", 0.1998, 0, 0.8036], ["Fe", "4i", 0.4007, 0, 0.6045], ["Co", "2a", 0, 0, 0]]}}, "values": {"formation_energy_eV_per_atom": -0.083, "energy_above_hull_meV_per_atom": 26, "cohesive_energy_eV_per_atom": 4.76, "band_gap_eV": 0.0, "states_at_fermi_level_per_eV_per_atom": 0.44, "unenhanced_sommerfeld_coefficient_mJ_per_K2_per_mol_of_atoms": 1.03, "density_g_per_cm3": 8.14, "volume_Å3_per_atom": 11.52, "magnetic_order": "ferromagnetic", "kind_of_order_is_decided_in_this_method": true, "net_moment_μB_per_formula_unit": 12.43, "dimensions_of_bonding": 3, "is_polar": false, "nearest_neighbours_Å": {"Fe–Co": 2.45}, "neighbours": {"Fe1": "2 Co at 2.45 and 2.85 Å and 12 Fe (7 at 2.46 to 2.48 and 5 at 2.82 to 2.87 Å)", "Fe2": "4 Co (2 at 2.45 and 2 at 2.86 Å) and 10 Fe (6 at 2.45 to 2.48 and 4 at 2.80 to 2.87 Å)", "Co": "12 Fe (6 at 2.45, 2 at 2.85 and 4 at 2.86 Å) and 2 Co at 2.47 Å"}, "lowest_mixture_of_other_formulas": [{"formula": "Fe5Co2", "space_group": "R-3m", "share_of_atoms": 0.509, "formation_energy_eV_per_atom": -0.146, "structure_is_from": "Alexandria"}, {"formula": "Fe8Co", "space_group": "I4/mmm", "share_of_atoms": 0.491, "formation_energy_eV_per_atom": -0.058, "structure_is_from": "Alexandria"}], "energy_above_that_mixture_meV_per_atom": 20}, "notes_on_the_results": {"notes": ["The crystal lies 26 meV per atom above another structure of this formula, one from Alexandria in space group I4/mmm. That structure has a formation energy of −0.109 eV per atom and 11.6 Å³ per atom, and is listed with 5 atoms in its primitive cell. On its own mesh of k-points, that structure's gap is zero in r²SCAN."]}, "run_times": {"relaxation_and_ground_state": ["The learned potential PET-OMat, first guess at the structure, which DFT may not use (5 atoms): 10 s on 4 vCPUs (AMD EPYC).", "r²SCAN single point, 9 runs (5 atoms): from 10 s (160 k-points, spin-polarised) to 28 s (800 k-points, spin-polarised, light settings) on 4 vCPUs (AMD EPYC), summing to 3.0 min.", "r²SCAN single point, 18 runs (spin-polarised): from 6 s (10 atoms, 400 k-points, light settings) to 28 s (10 atoms, 720 k-points) on 16 vCPUs, summing to 4.0 min.", "r²SCAN relaxation, 5 runs (spin-polarised): from 13 s (5 atoms, 720 k-points, 6 steps) to 48 s (10 atoms, 384 k-points, 9 steps) on 16 vCPUs (AMD EPYC), summing to 2.0 min.", "r²SCAN single point, with its SCF unconverged (5 atoms, 800 k-points, spin-polarised, light settings): 3.9 min on 4 vCPUs (AMD EPYC).", "r²SCAN single point, 5 runs (spin-polarised, light settings): from 69 s (10 atoms, 486 k-points) to 1.9 min (10 atoms, 400 k-points) on 16 vCPUs (AMD EPYC), summing to 7.4 min.", "r²SCAN single point with band energies, 2 runs (5 atoms, 1,600 k-points, bands at 520 k-points, spin-polarised): 21 to 26 s each on 16 vCPUs (AMD EPYC).", "Together these used 4.3 vCPU-hours."]}}